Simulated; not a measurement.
{"formula": "SrTaF7", "space_group": "P2_1/m", "property": "orbital make-up of the electronic states", "method": {"name": "r²SCAN, with Löwdin's projections of the states", "program": "our DFT code", "known_error": "In our tests on 61 crystals, our DFT code and VASP agreed within 0.05 eV on a centre and 1 point on a share nine times in ten, but another choice of orbitals often changes a share by 10 to 60% of itself, and typically moves a centre by 0.1 eV, or by 0.3 for an early metal's d and 0.7 for a metal's p."}, "notes": ["Our DFT code projects the states on free atoms' orbitals, made orthogonal by Löwdin's method, and our own script averages over energy, so counts and shares are approximate.", "A shell's centre is the mean energy of the middle 80% of its filled states, over all its element's atoms, and its marks are the means around their 10% and 90% points. Its count includes its share of the bonds, so a formally empty shell has one too.", "What a shell has below the lowest energy that is counted, as in the 2s bands of N, O and F, is left out, so its count can be short.", "Energies are from the valence-band top, and states are counted down to −12 eV. A shell may have gaps between its marks, so its centre is a mean and needn't be a level. Weight in a distant band can pull a mark far out, and the centre too.", "The shares of the highest filled and the lowest empty state are means over any states that are degenerate with them. Those within 0.3 eV can differ, since a flatter band nearby can outweigh that state.", "The rest of the states lies in shells that aren't named, such as most elements' outer s, or in no orbital, as between the atoms. Most metals' empty p shells aren't projected on, so their neighbours' counts and shares take in part of that weight.", "The empty d shell of Sr is projected on for the shares, and not for the counts.", "The d shell of Sr is wide enough to take in part of the neighbours' states, so its weight in the filled states can be too high.", "These states are calculated without spin–orbit coupling, which would split Ta 5d.", "The remaining notes are on the crystal's structure and ground state.", "The gap of a halide in r²SCAN is typically 25 to 35% too narrow, by our tests."], "values": {"filled_shells": {"Ta 5d": {"electrons_per_atom": 2.0, "centre_eV": -3.63, "lower_mark_eV": -4.0, "upper_mark_eV": -2.9}, "F 2p": {"electrons_per_atom": 5.6, "centre_eV": -1.84, "lower_mark_eV": -3.8, "upper_mark_eV": -0.4}}, "shares_within_0.3_eV_of_the_valence_band_top_percent": {"F 2p": 99}, "shares_within_0.3_eV_of_the_conduction_band_bottom_percent": {"Ta 5d": 74, "F 2p": 20, "Sr 4d": 2, "the rest": 4}, "shares_of_the_highest_filled_state_percent": {"F 2p": 100}, "shares_of_the_lowest_empty_state_percent": {"Ta 5d": 73, "F 2p": 17, "Sr 4d": 4, "the rest": 5}}, "structure": {"cell": {"a": 4.874, "b": 7.219, "c": 6.717, "beta": 94.31}, "sites": [["Sr", "2e", 0.0314, 0.25, 0.3168], ["Ta", "2e", 0.4644, 0.25, 0.7817], ["F", "2e", 0.1667, 0.25, 0.9541], ["F", "2e", 0.5839, 0.25, 0.5054], ["F", "2e", 0.6486, 0.25, 0.0518], ["F", "4f", 0.1925, 0.0758, 0.6412], ["F", "4f", 0.3235, 0.5266, 0.2153]], "relaxed_in": "r²SCAN", "starting_structure": "a calculated one from the Materials Project"}, "ground_state": {"method": "r²SCAN", "program": "our DFT code", "energy_above_hull_meV_per_atom": 0, "magnetic_order": "none"}, "run_times": {"this_property": ["Our DFT code, r²SCAN single point with density of states, 2 runs (18 atoms, 80 k-points, 864-point k-mesh for the density of states): 21 to 23 s each on 16 vCPUs (AMD EPYC).", "Of these, the runs added for the analysis of the shells used 5.6 vCPU-minutes.", "Of these, the runs added for the analysis of the band edges used 6.1 vCPU-minutes."]}}